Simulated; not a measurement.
{"formula": "La6Co13Sb", "space_group": "I4/mcm", "property": "Bader charges", "method": {"name": "r²SCAN, with Bader's analysis of the density", "program": "our DFT code", "known_error": "In our tests on over 100 crystals, our DFT code's and VASP's mean charges of an element differed by 0.01 e in the median, and by about 0.3 e at most, in perchlorates, where our DFT code's match a calculation with all the electrons."}, "notes": ["Sites are numbered by element in the order of the structure's list, and are given only where an element's atoms differ by 0.05 e or more.", "A Bader charge is not an oxidation state: in a salt it's usually smaller, and in an alloy it also counts how the atoms share the space.", "Our own script averages the atoms' charges, and gives any maximum of the density on a bond between two like atoms of a non-metal or metalloid to those atoms.", "Electrons between the atoms, as in an electride, count as an atom's unless the density has a maximum there.", "The values leave out spin–orbit coupling.", "The remaining notes are on the crystal's structure and ground state.", "r²SCAN puts the magnetic metals Cr, Fe and Co too low in energy beside many of their compounds, so one that has been made can seem unstable, most of all where that element is among its competing phases.", "r²SCAN can give a metal moments that are too large, or that the real one lacks, and can choose the wrong order."], "structure": {"cell": {"a": 7.975, "c": 23.832}, "sites": [["La", "8f", 0, 0, 0.1024], ["La", "16l", 0.1554, 0.6554, 0.1825], ["Co", "4d", 0, 0.5, 0], ["Co", "16k", 0.0635, 0.2103, 0], ["Co", "16l", 0.1128, 0.6128, 0.4139], ["Co", "16l", 0.1789, 0.6789, 0.0546], ["Sb", "4a", 0, 0, 0.25]], "relaxed_in": "r²SCAN", "starting_structure": "a calculated one from the Materials Project"}, "values": {"mean_charges_e": {"La": 1.05, "Co": -0.34, "Sb": -1.88}, "charges_of_unlike_sites_e": {"La1": 1.25, "La2": 0.95, "Co1": -0.15, "Co2": -0.17, "Co3": -0.59, "Co4": -0.31}, "mean_basin_volumes_Å3": {"La": 26.2, "Co": 13.9, "Sb": 41.2}}, "ground_state": {"method": "r²SCAN", "program": "our DFT code", "energy_above_hull_meV_per_atom": 16, "magnetic_order": "ferromagnetic"}, "run_times": {"this_property": ["Our DFT code, r²SCAN single point with Bader charges (40 atoms, 200 k-points, spin-polarised): 7.1 min on 16 vCPUs (AMD EPYC)."]}}